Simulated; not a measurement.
{"formula": "Y2WO6", "space_group": "P2_12_12_1", "property": "point defect", "of": {"defect": "N on O's site", "site": ["O", "4a", 0.1831, 0.6374, 0.8194]}, "method": {"name": "HSE06 supercell at one k-point, with the atoms held where r²SCAN left them after a search in PBEsol, and corrected for its size", "program": "VASP 6.6.1, with our DFT code for the band gap and the permittivities, and pydefect 0.10.1 for the correction"}, "notes": ["In such a compound of W, HSE06's gap may be too wide as well as too narrow, and the levels' depths err with it.", "The remaining notes are on the crystal's structure and ground state.", "A real form can lie above another if it is made at high pressure or temperature. DFT can also misrank two forms, as r²SCAN puts rutile above anatase, and hcp Co above bcc.", "In a wide-gap oxide of Ti, V, Nb, Ta, Mo or W, the gap in r²SCAN is typically 0 to 15% below the measured edge of absorption, by our tests."], "caution": "Some of these results are doubtful; see the notes after them.", "structure": {"cell": {"a": 5.22, "b": 9.049, "c": 9.905}, "sites": [["Y", "4a", 0.0196, 0.103, 0.4656], ["Y", "4a", 0.0369, 0.2195, 0.8719], ["W", "4a", 0.0392, 0.495, 0.3471], ["O", "4a", 0.0827, 0.8439, 0.0307], ["O", "4a", 0.1749, 0.9528, 0.2965], ["O", "4a", 0.1831, 0.6374, 0.8194], ["O", "4a", 0.1932, 0.6392, 0.2365], ["O", "4a", 0.2307, 0.1129, 0.0679], ["O", "4a", 0.2525, 0.4102, 0.9936]], "relaxed_in": "r²SCAN", "starting_structure": "a measured one from the Crystallography Open Database"}, "values": {"host_band_gap_eV": 4.99, "stable_charges": [3, 2, 1, -1], "further_charges_may_be_stable": true, "transition_levels": [{"charges": "+3/+2", "above_valence_band_eV": 1.25, "below_conduction_band_eV": 3.74}, {"charges": "+2/+1", "above_valence_band_eV": 1.83, "below_conduction_band_eV": 3.16}, {"charges": "+1/-1", "above_valence_band_eV": 2.11, "below_conduction_band_eV": 2.88}]}, "ground_state": {"method": "r²SCAN", "program": "our DFT code", "energy_above_hull_meV_per_atom": 16, "magnetic_order": "none"}, "notes_on_the_results": {"notes": ["Charges from +3 to −1 were calculated, in a supercell of 72 atoms whose images lie 10.4 Å apart. There, at one mean-value k-point, away from Γ, VASP relaxed 18 defect structures with PBEsol, and then, with r²SCAN, the best at each charge that the defect held. A relaxation stops, often at its first step in the second functional, once it is predicted to gain under 4 meV more in the first or 8 meV in the second, and that gain is counted. One that runs out of steps may have up to 50 meV left. The size correction (after Kumagai and Oba) uses a static permittivity of 16.9 to 19.6 by axis. Of three sites it is on the one that is lowest at a charge of −1, by 0.15 and 0.35 eV in PBEsol. Its other charges were started only there, and on another site its levels may differ. Of the six sites that O has, only three were calculated.", "VASP then ran HSE06 on five of the defect's structures and on the perfect cell, with the atoms held. Those are the states that were stable in r²SCAN or might become so, and the hybrid hasn't tested any other charge. The valence-band top is the perfect cell's highest level, moved by r²SCAN's step from its k-point to the true top, and the gap of 5.0 eV is HSE06's by our DFT code. These values leave out spin–orbit coupling, which narrows the ground state's gap by 0.08 eV.", "As the Fermi level rises through the gap, the defect's charge goes from +3 to +2, then +1, then −1. (+3/+2) lies 1.25 eV above the valence-band top and 3.74 eV below the conduction-band bottom. (+2/+1) lies 1.83 eV above the valence-band top and 3.16 eV below the conduction-band bottom. (+1/−1) lies 2.11 eV above the valence-band top and 2.88 eV below the conduction-band bottom. It takes more than one electron at once, but there the charge 0 lies 0.01 eV higher, so near that a negative U isn't shown.", "Counting from the valence-band top, the study from r²SCAN's energies, in the same gap, has (+3/+2) at 1.24 eV; (+2/+1) at 1.73 eV; (+1/0) at 1.93 eV; (0/−1) at 2.15 eV.", "At a charge of −1, it has 1 W at 1.80 Å and 2 Y at 2.33 to 2.47 Å, where O had 1 W at 1.90 Å and 2 Y at 2.34 to 2.40 Å. At a charge of +1, it has 1 O at 1.54 Å, 1 W at 1.89 Å and 1 Y at 2.44 Å, where O had 1 W at 1.90 Å and 2 Y at 2.34 to 2.40 Å (of which 1 Y is now 2.71 Å away), and lies 0.4 Å off the site, and one O atom has moved 0.8 Å towards the defect's site. At a charge of +2, with one unpaired electron and 63% of the atoms' spin on one N, it has 1 O at 1.37 Å, 1 W at 2.05 Å and 1 Y at 2.47 Å, where O had 1 W at 1.90 Å and 2 Y at 2.34 to 2.40 Å (of which 1 Y is now 3.04 Å away), and lies 0.8 Å off the site, and one O atom has moved 0.7 Å towards the defect's site. At a charge of +3, with two unpaired electrons and 85% of the atoms' spin on one N and one O, it has 1 O at 1.27 Å, where O had 1 W at 1.90 Å and 2 Y at 2.34 to 2.40 Å (of which 2 Y are now 2.57 to 3.16 Å away and 1 W is now 2.23 Å away), and lies 1.0 Å off the site, and one O atom has moved 0.9 Å off its site.", "At a charge of +3, HSE06 leaves a force of 0.9 eV/Å, net of any in the perfect cell, on an atom, so that state might gain up to some tenths of an eV by relaxing.", "No charge more positive than +3 was calculated, though it may reach one, so a level may be missing. Each charge's spin was chosen at a k-point that splits degenerate levels, and in PBEsol unless another came close there, so a higher one may be the true one. Only the nearest neighbours are listed, so longer bonds may be left out.", "The remaining notes are on the crystal's structure and ground state.", "The crystal lies 16 meV per atom above another structure of this formula, one from the Materials Project in space group P2/c."], "on_the_method": {"known_error": "Only two deep acceptors' levels were checked, which were 0.06 and 0.13 eV deeper than measured."}}, "run_times": {"this_property": ["Our DFT code, r²SCAN single point (36 atoms, 24 k-points): 27 s on 4 vCPUs (AMD EPYC).", "Our DFT code, HSE06 single point with band energies (36 atoms, 12 k-points, bands at 3 k-points): 3.7 min on 16 vCPUs (AMD EPYC).", "Our DFT code, r²SCAN single point with band energies (36 atoms, 54 k-points, bands at 4 k-points): 15 s on 16 vCPUs (AMD EPYC).", "Our DFT code, r²SCAN DFPT Γ-point phonons, permittivity and Born charges with their ground state (36 atoms, 24 k-points, further k-points of its own for the field's response): 2.8 min on 16 vCPUs (AMD EPYC).", "pydefect, finite-size charge corrections, 23 runs: 2 to 3 s each on 4 vCPUs (AMD EPYC), summing to 48 s.", "Its runs, timed or not, include those on the perfect crystal, and the semilocal search for the defect's structures."]}}